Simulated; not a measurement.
{"formula": "Mg2GeSe4", "space_group": "Pnma", "property": "point defect", "of": {"defect": "Ge vacancy"}, "method": {"name": "HSE06 supercell at one k-point, with the atoms held where r²SCAN left them after a search in PBEsol, and corrected for its size", "program": "VASP 6.6.1, with our DFT code for the band gap and the permittivities, and pydefect 0.10.1 for the correction", "known_error": "This sort of defect wasn't checked systematically, but donors' levels deeper than 0.1 eV were 0.3 eV from measured ones on average, and anion vacancies' 0.5 eV; it binds localised holes less deeply than our study in r²SCAN, by up to 2 eV in the widest gaps."}, "notes": ["Charges from +2 to −4 were calculated, in a supercell of 56 atoms whose images lie 10.1 Å apart. There, at one mean-value k-point, away from Γ, VASP relaxed 52 defect structures with PBEsol, and then, with r²SCAN, the best at each charge that the defect held. A relaxation stops, often at its first step in the second functional, once it is predicted to gain under 4 meV more in the first or 8 meV in the second, and that gain is counted. One that runs out of steps may have up to 50 meV left. The size correction (after Kumagai and Oba) uses a static permittivity of 9.8 to 11.5 by axis.", "At a charge of −2 or above, the vacancy's holes can bond the anions around it in many ways. So further starting structures brought those anions together, or moved one towards the empty site. The most promising new structures, if any, were also relaxed in r²SCAN, and count where it finds them clearly lower. A still lower one isn't ruled out.", "The remaining notes are on the crystal's structure and ground state.", "The gap in r²SCAN is typically 20 to 30% too narrow, by our tests."], "caution": "Some of these results are doubtful; see the notes after them.", "structure": {"cell": {"a": 13.503, "b": 7.856, "c": 6.341}, "sites": [["Mg", "4a", 0, 0, 0], ["Mg", "4c", 0.2312, 0.25, 0.4968], ["Ge", "4c", 0.4116, 0.25, 0.9108], ["Se", "4c", 0.0709, 0.25, 0.748], ["Se", "4c", 0.4073, 0.25, 0.2787], ["Se", "8d", 0.168, 0.5157, 0.2458]], "relaxed_in": "r²SCAN", "starting_structure": "a calculated one from the Materials Project"}, "values": {"host_band_gap_eV": 2.43, "stable_charges": null, "transition_levels": [{"charges": "+2/+1", "above_valence_band_eV": 0.97, "below_conduction_band_eV": 1.45}, {"charges": "+1/0", "above_valence_band_eV": 1.24, "below_conduction_band_eV": 1.19}, {"charges": "0/-2", "above_valence_band_eV": null, "below_conduction_band_eV": null}, {"charges": "-2/-3", "above_valence_band_eV": null, "below_conduction_band_eV": null}, {"charges": "-3/-4", "above_valence_band_eV": null, "below_conduction_band_eV": null}]}, "ground_state": {"method": "r²SCAN", "program": "our DFT code", "energy_above_hull_meV_per_atom": 0, "magnetic_order": "none"}, "notes_on_the_results": {"notes": ["VASP then ran HSE06 on eight of the defect's structures and on the perfect cell, with the atoms held. Those are the states that were stable in r²SCAN or might become so, and the hybrid hasn't tested any other charge. The valence-band top is the perfect cell's highest level, moved by r²SCAN's step from its k-point to the true top, and the gap of 2.4 eV is HSE06's by our DFT code.", "A hybrid can put a charge's structures and spins in another order than r²SCAN does, and tends to favour bonds between anions. So any other one that r²SCAN had relaxed was to be repeated too, if by r²SCAN's differences of energy it would come within 0.2 eV of being stable in HSE06, or within 0.8 eV where it has more such bonds than r²SCAN's choice. That added four runs, at a charge of +1, 0 and −2. For the charge of −2, a state with one more such bond and no unpaired electron lies 0.26 eV below the first one that HSE06 ran, and takes its place. r²SCAN had put it about as low as its own choice.", "The level (+2/+1) lies 0.97 eV above the valence-band top and 1.45 eV below the conduction-band bottom. (+1/0) lies 1.24 eV above the valence-band top and 1.19 eV below the conduction-band bottom.", "At a charge of −4, its 4 nearest Se (at first 2.33 to 2.38 Å away) move by up to 0.3 Å outwards and 0.1 Å inwards. At a charge of −3, with one unpaired electron and 66% of the atoms' spin on one Se, its 4 nearest Se (at first 2.33 to 2.38 Å away) move by up to 0.3 Å outwards and 0.2 Å inwards. At a charge of −2, its 4 nearest Se (at first 2.33 to 2.38 Å away) move by up to 0.3 Å outwards and 0.6 Å inwards, and two Se have formed a bond of 2.45 Å. At a charge of 0, one Se atom nearby moves 2.2 Å, into the empty site, and then has 2 Se at 2.38 Å. At a charge of +1, with one unpaired electron and 91% of the atoms' spin on two Se, one Se atom nearby moves 2.1 Å, into the empty site, and then has 2 Se at 2.37 Å. At a charge of +2, one Se atom nearby moves 2.3 Å, into the empty site, and then has 3 Se at 2.39 Å.", "At a charge of +2 it has in effect become Se on Ge's site beside a vacancy of Se. No barrier to that change was calculated, so a plain vacancy may persist, with other levels. Only the nearest neighbours are listed, so longer bonds may be left out.", "The study in r²SCAN has these doubts, which the hybrid hasn't tested. With the Fermi level at the conduction-band bottom, Mg on Ge's site and a distant vacancy of Mg together may cost less, so there this vacancy may turn into such a pair.", "The charge −3 is stable by only 0.02 eV, which is within this method's error, so it may not be stable at all. HSE06 often makes so wide a gap too narrow, by a few tenths of an eV or, in the widest, by over 2 eV, so levels may lie further from one edge or both than is given, and one just inside the true gap may be missed.", "The charge −2 is stable by only 0.11 eV, which is within this method's error, so it may not be stable at all.", "Separate calculations, on this crystal or similar ones, suggest that, at a charge of −3 or −4, the vacancy may have a lower structure than this search found, in which an atom of another element has left its own site for the empty one. So the values that this is estimated to change most aren't given, and others may be off by some tenths of an eV. The other values and notes are for the structures that were found, which may persist behind a barrier that wasn't calculated.", "The remaining notes are on the crystal's structure and ground state.", "Learned potentials relaxed some other structures of this formula and put them higher, and DFT didn't calculate them, so one may still be lower."]}, "run_times": {"this_property": ["Our DFT code, r²SCAN single point (28 atoms, 18 k-points): 24 s on 4 vCPUs (AMD EPYC).", "Our DFT code, HSE06 single point with band energies (28 atoms, 18 k-points, bands at 1 k-point): 2.7 min on 32 vCPUs (AMD EPYC).", "Our DFT code, r²SCAN single point with band energies (28 atoms, 32 k-points, bands at 4 k-points): 13 s on 16 vCPUs (AMD EPYC).", "Our DFT code, r²SCAN DFPT Γ-point phonons, permittivity and Born charges with their ground state (28 atoms, 24 k-points, further k-points of its own for the field's response): 5.5 min on 16 vCPUs (AMD EPYC).", "pydefect, finite-size charge corrections, 65 runs: 1 to 6 s each on 4 vCPUs, summing to 2.6 min.", "Its runs, timed or not, include those on the perfect crystal, and the semilocal search for the defect's structures."]}}